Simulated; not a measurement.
{"formula": "Bi2O2Se", "space_group": "I4/mmm", "property": "relaxed structure and ground state", "method": {"name": "rev-vdW-DF2", "program": "VASP 6.6.1", "in_general": "The crystal is relaxed with density functional theory in VASP, a plane-wave PAW code, using rev-vdW-DF2, a nonlocal van der Waals functional, with spin. DFT starts from a learned potential's guess (PET-MAD or PET-OMat) where that lies near the starting structure, and from the starting structure too where the guess goes far. A few collinear magnetic orders are tried wherever a moment survives, and the relaxation keeps the starting symmetry unless such an order lowers it. All this is at 0 K, for perfectly ordered crystals, without zero-point energy, spin–orbit coupling or a Hubbard U. VASP gives the energies, forces and stresses, and our own optimiser moves the atoms and the cell, with the stress corrected for the finite cutoff.", "caveats": ["Spin–orbit coupling, which is left out, may narrow or close this gap. In our tests on 266 insulators with bismuth, pooled over methods from PBE and r²SCAN to hybrids and G₀W₀, it took 0.45 eV off the gap in the median, and up to 1.7."]}, "structure": {"cell": {"a": 3.907, "c": 12.289}, "sites": [["Bi", "4e", 0, 0, 0.3535], ["O", "4d", 0, 0.5, 0.25], ["Se", "2a", 0, 0, 0]], "relaxed_in": "rev-vdW-DF2", "starting_structure": "a calculated one from the Materials Project", "before_relaxation": {"space_group": "I4/mmm", "cell": {"a": 3.891, "c": 12.249}, "sites": [["Bi", "4e", 0, 0, 0.3527], ["O", "4d", 0, 0.5, 0.25], ["Se", "2a", 0, 0, 0]]}}, "values": {"volume_Å3_per_atom": 18.76, "density_g_per_cm3": 9.36, "formation_energy_eV_per_atom": -1.066, "band_gap_eV": 0.41, "least_direct_gap_eV": 1.37, "magnetic_order": "none"}, "notes_on_the_results": {"notes": ["Relaxed Bi₂O₂Se: space group I4/mmm, 5 atoms in the primitive cell, 18.76 Å³ per atom, 9.36 g/cm³", "Neighbours: Bi has 4 O at 2.33 Å and 4 Se at 3.30 Å. O has 4 Bi at 2.33 Å. Se has 8 Bi at 3.30 Å. The shortest Bi–Bi distance is 3.60 Å.", "Formation energy: −1.066 eV per atom, from rhombohedral Bi (space group R-3m), O₂ molecules and trigonal Se (space group P3_121).", "Magnetism: no moments survive from a start with parallel spins.", "Band gap (rev-vdW-DF2): 0.41 eV, indirect, from a point near k = (0.52, 0, 0.12) to Γ. The least direct gap is 1.37 eV, at Γ. Spin–orbit coupling, which is left out, may narrow or close this gap. In our tests on 266 insulators with bismuth, pooled over methods from PBE and r²SCAN to hybrids and G₀W₀, it took 0.45 eV off the gap in the median, and up to 1.7. Here k is in the reciprocal axes of the conventional cell."]}, "run_times": {"this_calculation": ["VASP, rev-vdW-DF2 single point (5 atoms, 75 k-points, spin-polarised, light settings): 30 s on 16 vCPUs (AMD EPYC).", "The learned potential PET-OMat, finite-difference Hessian to precondition DFT's relaxation, 2 runs (5 atoms): 7 to 8 s each on 4 vCPUs (AMD EPYC).", "VASP, rev-vdW-DF2 relaxation, 2 runs (5 atoms, 3 steps): 61 s (100 k-points) and 1.9 min (243 k-points) on 16 vCPUs.", "VASP, rev-vdW-DF2 single point with band energies (5 atoms, 243 k-points, bands at 158 k-points): 77 s on 16 vCPUs (AMD EPYC).", "Together these used 76 vCPU-minutes."]}}